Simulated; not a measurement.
{"formula": "InNb4O5F", "space_group": "P4/mmm", "property": "Bader charges", "method": {"name": "r²SCAN, with Bader's analysis of the density", "program": "our DFT code", "known_error": "In our tests on over 100 crystals, our DFT code's and VASP's mean charges of an element differed by 0.01 e in the median, and by about 0.3 e at most, in perchlorates, where our DFT code's match a calculation with all the electrons."}, "notes": ["Sites are numbered by element in the order of the structure's list, and are given only where an element's atoms differ by 0.05 e or more.", "A Bader charge is not an oxidation state: in a salt it's usually smaller, and in an alloy it also counts how the atoms share the space.", "Our own script averages the atoms' charges, and gives any maximum of the density on a bond between two like atoms of a non-metal or metalloid to those atoms.", "Electrons between the atoms, as in an electride, count as an atom's unless the density has a maximum there."], "structure": {"cell": {"a": 4.168, "c": 8.497}, "sites": [["In", "1a", 0, 0, 0], ["Nb", "2e", 0, 0.5, 0.5], ["Nb", "2h", 0.5, 0.5, 0.2632], ["O", "1b", 0, 0, 0.5], ["O", "4i", 0, 0.5, 0.2534], ["F", "1c", 0.5, 0.5, 0]], "relaxed_in": "r²SCAN", "starting_structure": "a calculated one, made by putting other elements into a structure from the Materials Project or the Crystallography Open Database and relaxing it with the learned potential PET-OMat"}, "values": {"mean_charges_e": {"In": 0.9, "Nb": 1.59, "O": -1.29, "F": -0.84}, "charges_of_unlike_sites_e": {"Nb1": 1.35, "Nb2": 1.84}, "mean_basin_volumes_Å3": {"In": 23.2, "Nb": 12.6, "O": 12.3, "F": 12.8}}, "ground_state": {"method": "r²SCAN", "program": "our DFT code", "energy_above_hull_meV_per_atom": 74, "magnetic_order": "none"}, "run_times": {"this_property": ["Our DFT code, r²SCAN single point with Bader charges (11 atoms, 576 k-points): 22 s on 4 vCPUs (AMD EPYC)."]}}